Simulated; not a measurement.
{"formula": "LiGe", "space_group": "I4_1/a", "property": "electric field gradients and quadrupole couplings", "method": {"name": "r²SCAN", "program": "dft", "known_error": "In our tests on 74 crystals, 83 quadrupole couplings of various elements lay typically 10% from the measured ones, and within 25% four times in five, though small ones can be far off."}, "notes": ["The gradients are for atoms at rest. Vzz is the tensor's principal value of largest size. A coupling is the size of eQVzz/h, for the isotope's tabulated quadrupole moment Q (Stone, IAEA, INDC(NDS)-0833, 2021)."], "caution": "Some of these results are doubtful; see the notes after them.", "structure": {"origin_choice": 2, "cell": {"a": 9.741, "c": 5.757}, "sites": [["Li", "16f", 0.0796, 0.115, 0.428], ["Ge", "16f", 0.1072, 0.0516, 0.891]], "relaxed_in": "r²SCAN", "starting_structure": "a measured one from the Crystallography Open Database"}, "values": {"sites": {"Li": {"Vzz_1e21_V_per_m2": -0.06, "asymmetry": 0.46, "Vzz_axis": "towards a neighbouring Ge", "isotope": "7Li", "quadrupole_coupling_size_MHz": 0.055, "highest_NQR_line_MHz": 0.028}, "Ge": {"Vzz_1e21_V_per_m2": -10.3, "asymmetry": 0.12, "isotope": "73Ge", "quadrupole_coupling_size_MHz": 48.8, "highest_NQR_line_MHz": 8.12}}}, "ground_state": {"method": "r²SCAN", "program": "dft", "energy_above_hull_meV_per_atom": 0, "magnetic_order": "none"}, "notes_on_the_results": {"notes": ["At Ge, a coarser mesh of k-points may change the gradient by up to a quarter, or by 0.04 × 10²¹ V/m² where it is small."]}, "run_times": {"this_property": ["r²SCAN single point with electric field gradients, 2 runs (16 atoms): 7 s (320 k-points) and 14 s (768 k-points) on 16 vCPUs (AMD EPYC)."]}}